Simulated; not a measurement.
{"formula": "Rb2TlCeSe4", "space_group": "P2/m", "property": "magnetic ground state among collinear orders", "method": {"name": "r²SCAN+rVV10", "program": "dft", "known_error": "On compounds of Ce, Yb and the actinides in our tests, it told rightly whether a magnet has a net moment or is an antiferromagnet in 29 of 41, and gave moments to 30 of 43 that have no magnetic order. Its competing phases and elements may have used any of our builds. Put on one zero, their energies agreed within 0.13 meV per atom in nine of ten, but about one magnetic run in fifty ended in another state."}, "notes": ["The moments are spins alone, and a site's is that within a sphere whose radius is about 0.4 of its atom's shortest bond.", "The values with spin–orbit coupling rest on a further run, with no atom moved and the spins started along c. All the others leave it out. A small change in Ce's spin doesn't show that the coupling matters little.", "r²SCAN leaves the 4f electron of trivalent Ce at the Fermi level, which can make an insulator a metal. A partly filled 4f shell has several states in r²SCAN, and a calculation can end in one that is up to 0.1 eV per atom above the lowest.", "r²SCAN+rVV10 can give a metal moments that are too large, or that the real one lacks, and can choose the wrong order.", "The moment on Ce is the spin alone, without the orbital moment, which opposes the spin and is usually larger."], "caution": "Some of these results are doubtful; see the notes after them.", "structure": {"cell": {"a": 7.467, "b": 4.261, "c": 8.349, "beta": 108.04}, "sites": [["Rb", "1a", 0, 0, 0], ["Rb", "1e", 0.5, 0.5, 0], ["Tl", "1f", 0, 0.5, 0.5], ["Ce", "1g", 0.5, 0, 0.5], ["Se", "2m", 0.2302, 0, 0.6976], ["Se", "2n", 0.273, 0.5, 0.2943]], "relaxed_in": "r²SCAN+rVV10", "starting_structure": "a calculated one from the Alexandria database"}, "values": {"magnetic_order": "antiferromagnetic", "kind_of_order_is_decided_in_this_method": false, "net_moment_μB_per_formula_unit": 0.0, "site_moments_μB": {"Ce": [0.75, -0.75]}, "with_spin_orbit": {"sizes_of_spin_moments_μB": {"Ce": 0.73}}, "without_it_on_the_same_k_points": {"sizes_of_spin_moments_μB": {"Ce": 0.75}}, "list_of_orders": [{"order": "spins opposed in all of the Ce–Ce pairs at 4.28 Å, none at 7.48 Å and half at 8.32 Å", "energy_meV_per_magnetic_atom": -37}, {"order": "spins opposed in all of the Ce–Ce pairs at 4.28 Å, half at 7.48 Å and half at 8.32 Å", "energy_meV_per_magnetic_atom": -33}, {"order": "the ground state's order (spins opposed in all of the Ce–Ce pairs at 4.28 Å, none at 7.48 Å and none at 8.32 Å)", "energy_meV_per_magnetic_atom": -32}, {"order": "spins opposed in all of the Ce–Ce pairs at 4.28 Å, half at 7.48 Å and none at 8.32 Å", "energy_meV_per_magnetic_atom": -32}, {"order": "parallel spins", "energy_meV_per_magnetic_atom": 0}]}, "ground_state": {"method": "r²SCAN+rVV10", "program": "dft", "energy_above_hull_meV_per_atom": 74}, "notes_on_the_results": {"notes": ["By their coarse meshes of k-points, the list's energies can be several meV off.", "The magnetic order is undecided, since the states that were compared may fill their orbitals differently. The values are for the one that ends lowest. Spins are opposed in all of the Ce–Ce pairs at 4.26 Å. The spins form alternating (010) layers, 4.3 Å apart.", "This is the lowest state found from 12 collinear starts. The list's distances and energies, per Ce, are from rougher runs with fewer k-points, on the structure relaxed from parallel spins. With the two compared states relaxed and with the full k-points, this state lies 45 meV per Ce below parallel spins. The list leaves out further states, from −32 up.", "In our runs on such 4f spins, the parallel order and the best opposed one mostly lie within a few meV, so a difference this large probably comes from another filling of the 4f orbitals. So the order is in doubt."]}}